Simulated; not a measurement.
{"formula": "C14H12ClNO2", "space_group": "P-1", "property": "band gap", "method": {"name": "HSE06, without phonons or spin–orbit coupling, but for the values that name the coupling", "program": "dft", "known_error": ""}, "notes": ["HSE06's band edges were sought on its k-mesh, at points where the ground state's bands lie at or near their edges, and where its own levels pointed to a narrower gap. So a place that symmetry doesn't fix is usually taken from those bands, and is only rough.", "Coordinates of k are in the reciprocal axes of the conventional cell."], "caution": "The crystal's structure or ground state is in some doubt; see the notes after the results.", "values": {"band_gap_eV": 3.29, "gap_type": "indirect, but nearly direct", "valence_top_at": "near k = (0.32, 0.16, 0.18)", "conduction_bottom_at": "Γ", "least_direct_gap_eV": 3.31, "least_direct_gap_at": "Γ", "band_gap_with_spin_orbit_eV": 3.29}, "structure": {"cell": {"a": 6.824, "b": 7.11, "c": 13.761, "alpha": 78.1, "beta": 72.96, "gamma": 67.42}, "sites": [["C", "2i", 0.0394, 0.3974, 0.3919], ["C", "2i", 0.1349, -0.025, 0.2399], ["C", "2i", -0.0292, 0.7437, 0.8876], ["C", "2i", 0.1545, 0.1549, 0.183], ["C", "2i", 0.1125, 0.543, 0.3171], ["C", "2i", 0.006, 0.1081, 0.7765], ["C", "2i", 0.1149, 0.8259, 0.901], ["C", "2i", 0.135, 0.0096, 0.8483], ["C", "2i", 0.1936, 0.2155, 0.4244], ["C", "2i", 0.1929, 0.5658, 0.5643], ["C", "2i", 0.3389, 0.4987, 0.2792], ["C", "2i", 0.2846, 0.1041, 0.8627], ["C", "2i", 0.415, 0.1751, 0.3861], ["C", "2i", 0.4859, 0.3196, 0.3139], ["H", "2i", -0.0419, 0.6018, 0.931], ["H", "2i", 0.2235, 0.9012, 0.299], ["H", "2i", 0.2649, 0.2193, 0.195], ["H", "2i", 0.1349, 0.1061, 0.4806], ["H", "2i", 0.1925, 0.2846, 0.6935], ["H", "2i", 0.1961, 0.2657, 0.8742], ["H", "2i", 0.3558, 0.0266, 0.9275], ["H", "2i", 0.3978, 0.6051, 0.2209], ["H", "2i", 0.4034, 0.6571, 0.4631], ["H", "2i", 0.3408, 0.709, 0.7164], ["H", "2i", 0.419, 0.0984, 0.7949], ["H", "2i", 0.4676, 0.9659, 0.5881], ["O", "2i", 0.2407, 0.7057, 0.4919], ["O", "2i", 0.3405, 0.4132, 0.5922], ["N", "2i", 0.0368, 0.2847, 0.7186], ["Cl", "2i", 0.2807, 0.6845, -0.015]], "relaxed_in": "r²SCAN+rVV10", "starting_structure": "a measured one from the Crystallography Open Database"}, "ground_state": {"method": "r²SCAN+rVV10", "program": "dft", "energy_above_hull_meV_per_atom": 210, "band_gap_eV": 2.58, "magnetic_order": "none"}, "notes_on_the_results": {"notes": ["At their nearest, the two edges' k-points lie 0.30 Å⁻¹ apart.", "Spin–orbit coupling doesn't change the gap in r²SCAN on this structure, and so is taken not to change HSE06's.", "The remaining notes are on the crystal's structure and ground state.", "The crystal's relaxation moved far from the starting structure."]}, "run_times": {"this_property": ["HSE06 single point with band energies (60 atoms, 18 k-points, bands at 7 k-points): 42 s on 32 vCPUs (Intel Xeon).", "r²SCAN single point, 2 runs (60 atoms): 10 s (18 k-points) and 26 s (80 k-points) on 16 vCPUs (Intel Xeon).", "r²SCAN single point with band energies, 3 runs (60 atoms, 18 k-points): from 11 s (bands at 23 k-points) to 35 s (bands at 89 k-points) on 16 vCPUs (Intel Xeon), summing to 57 s.", "r²SCAN+SOC single point with band energies (60 atoms, 18 k-points, with a search for the band edges over many further k-points): 41 s on 16 vCPUs (Intel Xeon).", "Together these used 58 vCPU-minutes.", "Of these, the runs added for a study of the band edges with spin–orbit coupling (methods run: r²SCAN, r²SCAN+SOC) used 36 vCPU-minutes.", "A calculation may also rest on runs that weren't added for it."]}}